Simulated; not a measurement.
{"formula": "Ca4PtO6", "space_group": "R-3c", "property": "surface energy and band edges", "of": {"face": "(0 1 -1 2)", "termination": "half a plane of O, with half a plane of PtO at 0.12 Å and Ca at 0.71 Å beneath it as cut"}, "method": {"name": "r²SCAN on a slab, with HSE06 for the band edges that are marked so", "program": "dft", "known_error": "In our tests on ten faces, ionisation energies were on average 0.4 eV off in HSE06 and 0.8 in r²SCAN, and up to 1.1 and 1.7 too low (MgO), and seven faces' affinities 0.3 and 0.4 eV off on average, and up to 0.9 and 1.2; the surface energy is untested."}, "notes": ["The band edges given are the crystal's own.", "The surface stress is rough: in our test on one face of a metal, it went from 0.8 to 1.9 N/m with the mesh and the thickness.", "The cut isn't flat, but goes round some atoms.", "The cut breaks 29.5 Ca–O (2.32 to 2.73 Å) and 6.6 Pt–O (2.03 Å) bonds per nm², for the two new faces together.", "The slab is bare and stoichiometric. A learned potential (PET-OMat) chose its cut and starting positions, from which r²SCAN relaxed it, with its middle held. A reconstruction may have been missed.", "The values leave out spin–orbit coupling.", "The remaining notes are on the crystal's structure and ground state.", "In our tests on compounds of Rh, Ir, Pd, Pt or Au with oxygen or a halogen, the gap in r²SCAN was typically 30 to 50% narrower than HSE06's, which may itself be too wide."], "caution": "Some of these results are doubtful; see the notes after them.", "values": {"surface_energy_J_per_m2": 1.81, "ionisation_energy_eV": 5.39, "electron_affinity_eV": 2.53, "ionisation_energy_hse06_eV": 5.75, "electron_affinity_hse06_eV": 1.55, "work_function_eV": 5.15, "gap_at_face_eV": 0.0, "tensile_surface_stress_averaged_over_directions_N_per_m": -1.6, "outer_atoms_move_out_from_slab_middle_A": {"O": -0.46}}, "structure": {"cell": {"a": 9.317, "c": 11.209}, "sites": [["Ca", "6a", 0, 0, 0.25], ["Ca", "18e", 0.3635, 0, 0.25], ["Pt", "6b", 0, 0, 0], ["O", "36f", 0.0334, 0.1923, 0.3951]], "relaxed_in": "r²SCAN", "starting_structure": "a measured one from the Crystallography Open Database", "slab": {"atoms": 110, "thickness_A": 23.0, "surface_cell": {"a": 6.55, "b": 9.32, "gamma": 90.0}}}, "ground_state": {"method": "r²SCAN", "program": "dft", "energy_above_hull_meV_per_atom": 5, "magnetic_order": "none"}, "notes_on_the_results": {"notes": ["Relaxing forms new Ca–O bonds of 2.27 Å in place of severed ones.", "It moves O atoms by up to 2.2 Å, so the values are of a face that has rearranged, and may no longer end as it was cut.", "The face has states of its own at the Fermi level. Moments or a larger reconstruction could open a gap and lower the energy.", "HSE06 was run on a mesh that is coarse for a slab with no gap, so its band edges are less sure.", "HSE06 changes the step in potential across the face by 0.5 eV, far more than usual, so its band edges are less sure.", "Another cut of this face gives 1.47 J/m²."]}, "run_times": {"this_property": ["The learned potential PET-OMat, first guess at the structure, which DFT may not use (22 atoms): 9 s on 4 vCPUs (AMD EPYC).", "The learned potential PET-OMat, screening and relaxations of candidate slabs, 3 runs (at most 128 atoms): from 84 s (1 face) to 5.7 min (12 faces) on 16 vCPUs (AMD EPYC), summing to 9.3 min.", "r²SCAN relaxation in a fixed cell, 9 runs (cell with vacuum): from 26 s (66 atoms, 6 k-points, 5 steps) to 4.0 min (110 atoms, 24 k-points, 5 steps) on 16 vCPUs (AMD EPYC), summing to 10 min.", "r²SCAN single point, 13 runs: from 15 s (66 atoms, 4 k-points, cell with vacuum) to 5.5 min (110 atoms, 54 k-points, cell with vacuum) on 16 vCPUs, summing to 17 min.", "r²SCAN single point, 4 runs: from 13 s (22 atoms, 4×4×4 k-mesh) to 35 s (44 atoms, 4 k-points, cell with vacuum) on 4 vCPUs (AMD EPYC), summing to 92 s.", "r²SCAN single point with band energies, 4 runs (cell with vacuum): from 89 s (66 atoms, 16 k-points, bands at 20 k-points) to 8.2 min (110 atoms, 54 k-points, bands at 14 k-points) on 16 vCPUs (AMD EPYC), summing to 14 min.", "r²SCAN single point with band energies (22 atoms, 32 k-points, bands at 1 k-point): 11 s on 4 vCPUs (AMD EPYC).", "HSE06 single point, 5 runs: from 16 s (22 atoms, 32 k-points) to 6.5 min (66 atoms, 12 k-points, cell with vacuum) on 16 vCPUs (AMD EPYC), summing to 10 min.", "Together these used 16 vCPU-hours.", "These runs were for 4 cuts of its faces together."]}}